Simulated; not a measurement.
{"formula": "CsF", "space_group": "Fm-3m", "property": "the electronic and static permittivities, Born charges and optical vibrations at Γ", "method": {"name": "a repeat of the dielectric response, starting from the crystal as relaxed in r²SCAN", "program": "VASP 6.6.1", "run_in": "r²SCAN", "the_first_calculation_was_run_in": "r²SCAN", "as_run": ["VASP calculated the response to a field from finite fields, and the vibrations at Γ from displacements in r²SCAN, for the crystal as our DFT code relaxed it."], "by_quantity": ["birefringence: r²SCAN, of the electrons alone, at long wavelengths; in size", "refractive index: r²SCAN, of the electrons alone, at long wavelengths"], "the_first_calculation_in_general": "Perturbation theory gives the electronic permittivity and, except in most magnets, the Born charges. Where it can't take the ground state's functional, another stands in. Harmonic vibrations give the ions' part. Against measurements, r²SCAN's electronic permittivity was typically 5% off (HSE06's 2%), at worst 31% high or 66% low, and the top frequency 3%. Across 120 crystals, r²SCAN's static permittivity was typically 4% off below 20, and 21% above. Our DFT code gives the electrons' response and force constants. A repeat uses VASP. Our own scripts take slopes where runs give only forces or Berry phases, impose symmetry and sum rules, find the modes, and apply Gonze and Lee's formulas.", "caveats": ["VASP's response to a field is on a fixed k-mesh, and unlike our DFT code's has no test of its own error."]}, "notes": ["VASP calculated the response to a field from finite fields, and the vibrations at Γ from displacements in r²SCAN, for the crystal as our DFT code relaxed it.", "VASP's response to a field is on a fixed k-mesh, and unlike our DFT code's has no test of its own error. We set its finite fields up to 2.5 times as strong as those from which VASP warns of tunnelling."], "structure": {"cell": {"a": 6.012}, "sites": [["Cs", "4a", 0, 0, 0], ["F", "4b", 0.5, 0.5, 0.5]], "relaxed_in": "r²SCAN", "starting_structure": "a measured one from the Crystallography Open Database"}, "values": {"electronic_permittivity": 2.27, "static_permittivity": 8.2, "refractive_index": 1.508, "birefringence": 0, "lowest_optical_vibration_at_Γ_in_cm⁻¹": 125, "highest_vibration_at_Γ_without_the_longitudinal_shift_in_cm⁻¹": 125, "highest_vibration_at_Γ_with_the_longitudinal_shift_in_cm⁻¹": 238}, "notes_on_the_results": {"notes": ["Electronic permittivity ε∞, with the ions held: 2.27. Well below the gap and above the vibrations, the mean gives a refractive index of 1.508.", "Born charges in e, as means over directions: Cs +1.31, F −1.31.", "Static permittivity, with the ions free and the cell held: 8.23. The ions' part comes from the vibration at 125 cm⁻¹, whose kinetic energy is 87% F and 13% Cs.", "Optical vibrations at Γ, without the longitudinal shift, in cm⁻¹: 125* (×3). Those marked * are infrared-active. With the field that a long polar wave brings, the highest frequency in any direction is 238 cm⁻¹."]}, "run_times": {"this_calculation": ["VASP, r²SCAN finite-field permittivity and Born charges with their ground state (2 atoms, 5×5×5 k-mesh): 5.9 min on 16 vCPUs (AMD EPYC).", "VASP, r²SCAN forces in one displaced cell for Γ phonons, 2 runs (2 atoms, 6×6×6 k-mesh): 19 to 23 s each on 16 vCPUs (AMD EPYC).", "Together these used 1.8 vCPU-hours."]}}